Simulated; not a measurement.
{"formula": "TaRu3", "space_group": "P-6m2", "property": "vacancy", "of": {"defect": "Ta vacancy", "charge": 0}, "method": {"name": "r²SCAN supercell, relaxed in a fixed cell", "program": "dft", "known_error": "In 25 pure metals the vacancy's energy was 0.3 eV from the measured one on average and up to 1.1 eV off; no alloy or metallic compound was checked, and of magnetic compounds only two oxides, whose O vacancies were 0.3 and 0.9 eV too high."}, "notes": ["It is in a supercell of 48 atoms that repeats every 9.5 Å.", "In the compound the chemical potential of Ta is at most its element's, and wherever it is lower, the vacancy costs less by as much.", "The values leave out spin–orbit coupling."], "caution": "The crystal's structure or ground state is in some doubt; see the notes after the results.", "values": {"formation_energy_with_its_atom_put_in_its_element_eV": 1.55, "the_same_with_no_atom_moved_eV": 2.02, "element_as": "bcc Ta (space group Im-3m)", "change_of_net_moment_muB": 0.0}, "structure": {"cell": {"a": 2.754, "c": 8.909}, "sites": [["Ta", "1a", 0, 0, 0], ["Ru", "1b", 0, 0, 0.5], ["Ru", "2h", "1/3", "2/3", 0.2661]], "relaxed_in": "r²SCAN", "starting_structure": "an ordered model of a disordered alloy, made by putting other elements into a structure from the Materials Project or the Crystallography Open Database and relaxing it with the learned potential PET-OMat"}, "ground_state": {"method": "r²SCAN", "program": "dft", "energy_above_hull_meV_per_atom": 311, "magnetic_order": "none"}, "notes_on_the_results": {"notes": ["Relaxing moves the nearest atoms: 6 Ta by 0.10 Å inwards on average; 6 Ru by 0.04 Å inwards on average.", "A learned potential (PET-OMat) gave DFT its first guess, and found no other low minimum by pushing the atoms around this vacancy.", "The remaining notes are on the crystal's structure and ground state.", "Another structure of this formula, one from the Materials Project in space group Pm-3m, lies 246 meV per atom below the crystal."]}, "run_times": {"this_property": ["The learned potential PET-OMat, relaxations of a supercell with a vacancy (47 atoms, 1 defect position): 25 s on 16 vCPUs (AMD EPYC).", "r²SCAN relaxation in a fixed cell, 2 runs (25 k-points): 28 s (48 atoms, 4 steps) and 32 s (47 atoms, 6 steps) on 16 vCPUs (AMD EPYC).", "r²SCAN single point, 3 runs (47 atoms): from 43 s (25 k-points, spin-polarised) to 1.7 min (6×6×6 k-mesh) on 16 vCPUs (AMD EPYC), summing to 3.3 min.", "r²SCAN single point, 3 runs: from 4 s (4 atoms, 300 k-points) to 74 s (47 atoms, 25 k-points) on 4 vCPUs, summing to 87 s.", "Together these used 81 vCPU-minutes.", "Its runs, timed or not, include those on the perfect crystal, but not any shared ones behind its element's energy."]}}